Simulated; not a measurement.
{"formula": "Ti2MnRh3", "space_group": "P4/mmm", "property": "magnetic ground state among collinear orders", "method": {"name": "r²SCAN", "program": "dft", "known_error": "On metals of V to Ni other than oxides and halides in our tests, it told rightly whether a magnet has a net moment or is an antiferromagnet in 82 of 96, made strong magnets' net moments 14% too large on average, and gave moments to 13 of 22 that have no magnetic order. Its competing phases and elements may have used any of our builds. Put on one zero, their energies agreed within 0.13 meV per atom in nine of ten, but about one magnetic run in fifty ended in another state."}, "notes": ["The moments are spins alone, and a site's is that within a sphere whose radius is about 0.4 of its atom's shortest bond.", "A label such as Rh1 counts that element's sites, in the structure's order.", "The polarisation is averaged over about 0.1 eV.", "Moments that are too large can reverse the polarisation's sign, as they do in iron.", "In our tests r²SCAN made most magnetic metals' net moments too large, a few by over half. A weak moment can be several times too large, and even a large one may not be real."], "caution": "Some of these results are doubtful; see the notes after them.", "values": {"magnetic_order": "ferromagnetic", "kind_of_order_is_decided_in_this_method": false, "net_moment_μB_per_formula_unit": 4.96, "magnetisation_T": 0.66, "site_moments_μB": {"Mn": 4.07, "Rh1": 0.03, "Rh2": 0.41}, "spin_polarisation_at_fermi_level_percent": 1, "list_of_orders": [{"order": "spins opposed in none of the Mn–Mn pairs at 3.12 Å and all at 9.01 Å", "energy_meV_per_magnetic_atom": -3.7}, {"order": "spins opposed in none of the Mn–Mn pairs at 3.12 Å and half at 9.01 Å", "energy_meV_per_magnetic_atom": -0.9}, {"order": "parallel spins", "energy_meV_per_magnetic_atom": 0}, {"order": "spins opposed in all of the Mn–Mn pairs at 3.12 Å and none at 9.01 Å", "energy_meV_per_magnetic_atom": 70}]}, "structure": {"cell": {"a": 3.113, "c": 9.022}, "sites": [["Ti", "2g", 0, 0, 0.3283], ["Mn", "1a", 0, 0, 0], ["Rh", "1d", 0.5, 0.5, 0.5], ["Rh", "2h", 0.5, 0.5, 0.1728]], "relaxed_in": "r²SCAN", "starting_structure": "a calculated one from the Alexandria database"}, "ground_state": {"method": "r²SCAN", "program": "dft", "energy_above_hull_meV_per_atom": 14}, "notes_on_the_results": {"notes": ["By their coarse meshes of k-points, the list's energies can be several meV off.", "The magnetic order is undecided, since the lowest states are too close to rank with confidence. One of them has opposed spins and no net moment, and the values are for another.", "This is the lowest state found from ten collinear starts. The list's distances and energies, per Mn, are from rougher runs with fewer k-points, on the structure relaxed from parallel spins. With the full k-points, and relaxed only where that promised a gain, the best other state lies 1.4 meV per Mn higher. The list leaves out further states, from +71 up."]}}